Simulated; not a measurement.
{"formula": "Cs4BrCl3", "space_group": "Pm-3m", "property": "band gap", "method": {"name": "HSE06, without phonons or spin–orbit coupling, but for the values that name the coupling", "program": "dft"}, "notes": ["The change that spin–orbit coupling makes to the gap is from HSE06 made self-consistent with it."], "values": {"band_gap_eV": 5.87, "gap_type": "direct", "valence_top_at": "Γ", "conduction_bottom_at": "Γ", "least_direct_gap_eV": 5.87, "band_gap_with_spin_orbit_eV": 5.71, "least_direct_gap_with_spin_orbit_eV": 5.71}, "structure": {"cell": {"a": 7.008}, "sites": [["Cs", "1a", 0, 0, 0], ["Cs", "3c", 0, 0.5, 0.5], ["Br", "1b", 0.5, 0.5, 0.5], ["Cl", "3d", 0.5, 0, 0]], "relaxed_in": "r²SCAN+rVV10", "starting_structure": "a calculated one from the Open Quantum Materials Database"}, "ground_state": {"method": "r²SCAN+rVV10", "program": "dft", "energy_above_hull_meV_per_atom": 47, "band_gap_eV": 5.13, "magnetic_order": "none"}, "notes_on_the_results": {"notes": ["The remaining notes are on the crystal's structure and ground state.", "The crystal's relaxation began in space group Pm with 8 atoms in the primitive cell, and ended within 0.03 Å of the higher symmetry of space group Pm-3m."], "on_the_method": {"known_error": "In our tests on ten ionic halides to which it gave 4 to 6 eV, HSE06 was 1.1 to 2.6 eV narrower than the measured band gap."}}, "run_times": {"this_property": ["HSE06 single point with band energies, 2 runs (8 atoms): 9 s (16 k-points, bands at 5 k-points) and 11 s (3×3×3 k-mesh, bands at 7 k-points) on 16 vCPUs (AMD EPYC).", "r²SCAN+SOC single point with band energies (8 atoms, 3×3×3 k-mesh, with a search for the band edges over many further k-points): 6 s on 16 vCPUs (AMD EPYC).", "HSE06+SOC single point (8 atoms, 16 k-points): 37 s on 16 vCPUs (Intel Xeon).", "r²SCAN single point, 2 runs (8 atoms): 9 s (36 k-points) and 25 s (108 k-points) on 4 vCPUs.", "r²SCAN single point with band energies (8 atoms, 36 k-points, bands at 84 k-points): 12 s on 16 vCPUs (Intel Xeon).", "r²SCAN single point with band energies (8 atoms, 36 k-points, bands at 20 k-points): 17 s on 4 vCPUs (Intel Xeon).", "Together these used 23 vCPU-minutes."]}}